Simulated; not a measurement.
{"formula": "Y2CuAl3", "space_group": "P3m1", "property": "Bader charges", "method": {"name": "r²SCAN, with Bader's analysis of the density", "program": "our DFT code", "known_error": "In our tests on over 100 crystals, our DFT code's and VASP's mean charges of an element differed by 0.01 e in the median, and by about 0.3 e at most, in perchlorates, where our DFT code's match a calculation with all the electrons."}, "notes": ["Sites are numbered by element in the order of the structure's list, and are given only where an element's atoms differ by 0.05 e or more.", "A Bader charge is not an oxidation state: in a salt it's usually smaller, and in an alloy it also counts how the atoms share the space.", "Our own script averages the atoms' charges, and gives any maximum of the density on a bond between two like atoms of a non-metal or metalloid to those atoms.", "Electrons between the atoms, as in an electride, count as an atom's unless the density has a maximum there."], "caution": "The crystal's structure or ground state is in some doubt; see the notes after the results.", "values": {"mean_charges_e": {"Y": 1.54, "Cu": -1.48, "Al": -0.53}, "charges_of_unlike_sites_e": {"Al1": -0.7, "Al2": -0.12, "Al3": -0.78}, "mean_basin_volumes_Å3": {"Y": 16.5, "Cu": 23.4, "Al": 22.4}}, "structure": {"cell": {"a": 4.446, "c": 7.227}, "sites": [["Y", "1a", 0, 0, 0], ["Y", "1a", 0, 0, 0.4736], ["Cu", "1b", "1/3", "2/3", 0.198], ["Al", "1b", "1/3", "2/3", 0.7719], ["Al", "1c", "2/3", "1/3", 0.2496], ["Al", "1c", "2/3", "1/3", 0.7029]], "relaxed_in": "r²SCAN", "starting_structure": "a guess, made by putting other elements into another crystal's structure, and relaxing or resizing it with learned potentials"}, "ground_state": {"method": "r²SCAN", "program": "our DFT code", "energy_above_hull_meV_per_atom": 56, "magnetic_order": "none"}, "notes_on_the_results": {"notes": ["The remaining notes are on the crystal's structure and ground state.", "Another structure of this formula, one from Alexandria in space group Cm, lies 24 meV per atom below the crystal."]}, "run_times": {"this_property": ["Our DFT code, r²SCAN single point with Bader charges (6 atoms, 847 k-points): 25 s on 4 vCPUs (Intel Xeon)."]}}